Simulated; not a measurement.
{"formula": "Ba3Sb2O6", "space_group": "P-1", "property": "Seebeck coefficient against doping and temperature", "of": {"carriers": "electrons"}, "method": {"name": "Boltzmann equation at a constant relaxation time, on r²SCAN's bands with spin–orbit coupling", "program": "The DFT code and BoltzTraP2 26.3.1", "known_error": "In our only tests with gaps over 1 eV in r²SCAN, on three oxides and TiCoSb, whose gaps reach 2.2 eV, it fell short of all 14 measured coefficients, typically by a third. Our checks add no k-points between the lines that a note describes, so a value can occasionally be off by several times what they show, above all where many bands cross near an edge, as in a supercell."}, "notes": ["Each mass is that of one parabolic band with as many electrons and the same conductivity or Seebeck coefficient.", "The values without an axis are for grains of all orientations side by side. In so low a symmetry the axes are the conductivity's principal ones, which are found anew at each doping and temperature.", "While one sign of carrier conducts, the coefficient depends on how the relaxation time changes with energy, and not on its length. The second set of values has scattering in proportion to the density of states, which in doped crystals missed measurements by more, nearly always falling short, and sometimes had the wrong sign.", "The highest power factor is sought among the dopings of 10¹⁷ to 10²¹ per cm³ that give the coefficient the carriers' own sign, and leave the Fermi level within 0.5 eV of the gap.", "Doping only moves the Fermi level in the static crystal's bands, which is crude at 10²¹ per cm³. Phonon drag and polarons are left out, and whether the crystal can be so doped or so heated isn't calculated.", "The remaining notes are on the crystal's structure and ground state.", "The gap in r²SCAN is typically 20 to 30% too narrow, by our tests."], "values": {"net_doping_per_cm3": [1e+18, 1e+19, 1e+20, 1e+21], "seebeck_coefficient_microvolt_per_K": {"300 K": [-658, -459, -262, -66], "600 K": [-711, -512, -314, -117], "900 K": [-747, -548, -350, -156]}, "seebeck_coefficient_with_scattering_by_density_of_states_microvolt_per_K": {"300 K": [-617, -420, -226, -64], "600 K": [-710, -512, -315, -139], "900 K": [-759, -560, -363, -175]}, "seebeck_coefficient_by_axis_microvolt_per_K": {"best conducting": {"300 K": [-666, -468, -270, -72], "600 K": [-719, -520, -322, -126], "900 K": [-755, -557, -359, -165]}, "second": {"300 K": [-646, -448, -250, -57], "600 K": [-698, -499, -300, -99], "900 K": [-730, -531, -333, -134]}, "third": {"300 K": [-639, -441, -244, -50], "600 K": [-690, -491, -292, -89], "900 K": [-724, -525, -327, -130]}}, "conductivity_over_relaxation_time_1e18_per_ohm_m_s": {"300 K": [0.0098, 0.098, 0.94, 6.4], "600 K": [0.0062, 0.062, 0.6, 4.7], "900 K": [0.0049, 0.048, 0.48, 4.1]}, "conductivity_over_relaxation_time_by_axis_1e18_per_ohm_m_s": {"best conducting": {"300 K": [0.018, 0.18, 1.8, 13], "600 K": [0.012, 0.12, 1.2, 9.6], "900 K": [0.0099, 0.099, 0.98, 8.6]}, "second": {"300 K": [0.0085, 0.085, 0.81, 5.0], "600 K": [0.0049, 0.049, 0.48, 3.5], "900 K": [0.0036, 0.036, 0.35, 2.8]}, "third": {"300 K": [0.0027, 0.027, 0.26, 1.5], "600 K": [0.0015, 0.015, 0.14, 1.0], "900 K": [0.001, 0.01, 0.1, 0.79]}}, "fermi_level_above_the_conduction_band_bottom_eV": {"300 K": [-0.14, -0.08, -0.02, 0.06], "600 K": [-0.34, -0.22, -0.1, 0.04], "900 K": [-0.55, -0.37, -0.19, 0.01]}, "conductivity_mass_in_electron_masses": {"300 K": [2.9, 2.9, 3.0, 4.4], "600 K": [4.5, 4.6, 4.7, 6.0], "900 K": [5.8, 5.8, 5.9, 7.0]}, "seebeck_mass_in_electron_masses": {"300 K": [3.6, 3.6, 3.5, 2.3], "600 K": [2.7, 2.7, 2.6, 2.2], "900 K": [2.4, 2.4, 2.3, 2.1]}, "highest_power_factor_over_relaxation_time_1e10_W_per_m_K2_s": {"300 K": 7.5, "600 K": 8.4, "900 K": 10}, "doping_at_that_power_factor_per_cm3": {"300 K": 2e+20, "600 K": 4e+20, "900 K": 7e+20}, "seebeck_coefficient_at_that_power_factor_microvolt_per_K": {"300 K": -190, "600 K": -195, "900 K": -187}, "gap_of_these_bands_eV": 3.17}, "structure": {"cell": {"a": 6.166, "b": 9.799, "c": 12.159, "alpha": 105.02, "beta": 90.39, "gamma": 107.98}, "sites": [["Ba", "1a", 0, 0, 0], ["Ba", "2i", 0.1498, 0.2753, 0.7886], ["Ba", "2i", 0.2201, 0.3971, 0.2041], ["Ba", "2i", 0.3893, 0.7895, 0.4392], ["Ba", "2i", 0.4866, 0.966, 0.7996], ["Sb", "2i", 0.0453, 0.0986, 0.3777], ["Sb", "2i", 0.2387, 0.4956, 0.583], ["Sb", "2i", 0.3167, 0.6644, 0.9936], ["O", "2i", 0.0102, 0.5654, 0.3223], ["O", "2i", 0.0276, 0.1108, 0.22], ["O", "2i", 0.0664, 0.7487, 0.012], ["O", "2i", 0.2056, 0.9514, 0.3455], ["O", "2i", 0.2663, 0.0384, 0.6386], ["O", "2i", 0.3776, 0.7082, 0.6556], ["O", "2i", 0.3907, 0.68, 0.1516], ["O", "2i", 0.4353, 0.4184, 0.6584], ["O", "2i", 0.4365, 0.1616, 0.0205]], "relaxed_in": "r²SCAN", "starting_structure": "a measured one from the Crystallography Open Database"}, "ground_state": {"method": "r²SCAN", "program": "dft", "energy_above_hull_meV_per_atom": 0, "magnetic_order": "none"}, "notes_on_the_results": {"notes": ["The bands have a gap of 3.17 eV, against a gap of 3.17 eV without spin–orbit coupling.", "Within 0.3 eV of their bottom, the conduction bands have minima at a point near k = (0.28, 0.27, 0.06) (2 valleys), at Γ (one valley, 0.01 eV higher), at a point near k = (0.1, −0.52, 0) (2 valleys, 0.18 eV higher) and at a point near k = (0.52, −0.21, 0.31) (2 valleys, 0.21 eV higher). Here k is in the reciprocal axes of the conventional cell. Valleys with a barrier of under 15 meV between them count as one. Where two bands cross, the interpolation can make the crossing look like a valley.", "The sums count the calculated bands' states within 1.2 eV of the band edges, with BoltzTraP2's limit on the Fermi function's argument (fd._FD_XMAX) set to 60. For the second set, our script finds the mean squared velocity at each energy in bins of 0.005 meV, on up to eight randomly shifted k-meshes.", "BoltzTraP2 interpolated the bands from 345 k-points that symmetry leaves distinct, and misses further points near the edges by about 3 meV. The crystal's lattice planes lie up to 11.7 Å apart, so each k-point near a band edge was put on a line of 12 across the zone, at right angles to those planes. As a check, the sums were repeated with lines of half as many, and with a Fourier series that is smoother from one line to the next, each time with other random shifts. That changes the given tables of Seebeck coefficients and conductivities by 3% or less, with a coefficient's size taken as at least 86 μV/K and at most 500."]}, "run_times": {"this_property": ["r²SCAN+SOC single point with band energies, 2 runs (33 atoms, 18 k-points): 70 s (bands at 37 k-points) and 2.5 min (bands at 129 k-points) on 16 vCPUs (AMD EPYC).", "r²SCAN+SOC single point with band energies, 2 runs (33 atoms, 18 k-points): 5.6 min (bands at 109 k-points) and 6.6 min (bands at 108 k-points) on 16 vCPUs (Intel Xeon).", "BoltzTraP2, band interpolation and Boltzmann transport, 3 runs (33 atoms, 16 bands): from 10 s (174 irreducible k-points) to 15 s (345 irreducible k-points) on 4 vCPUs (AMD EPYC), summing to 37 s.", "BoltzTraP2, band interpolation and search for valleys (33 atoms, 16 bands, 134 irreducible k-points): 2 s on 4 vCPUs (Intel Xeon).", "Together these used 4.3 vCPU-hours."]}}